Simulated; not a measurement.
{"step": "cyclo[C(CH2CH3)CH2CH2CHCH]* → EtCpH* + H*", "abbreviations": {"EtCpH": "1-ethylcyclopentadiene, C7H10"}, "face": "CsCl-type RuSi(110)", "about": "Part of a network of reactions for the thermal atomic layer deposition of RuSi on itself. The slab was cut from the crystal at rev-vdW-DF2's lattice (a = 2.931 Å), and is 6.3 Å thick, with its lowest 50% of atoms held and Ru and Si outermost. In rev-vdW-DF2 it had the lowest surface energy of 8 endings of 5 low-index faces that aren't polar, each in its smallest cell, at chemical potentials midway between those of the film's equilibria with its two neighbouring solids. In rev-vdW-DF2's tests of this slab with Cl, CO and an adatom, a finer k-mesh than the energies' moved an energy of adsorption by up to 0.03 eV (1.5%), a wider cell (where the site was the same) by 0.02 eV (1.1%), and more held layers by 0.04 eV (2.2%), where the percentages are of those energies' mean size. The film is taken to be this form of the crystal, though it may grow in another, or be amorphous.", "method": "Plane-wave PAW DFT in our DFT code. rev-vdW-DF2 made the structures and vibrations, from starts that learned potentials proposed, and r²SCAN+rVV10, optB88-vdW and RPBE are single points on those structures. optB88-vdW is close kin to rev-vdW-DF2, so their agreement shows little, and RPBE has no dispersion, so it binds large fragments too weakly. A star marks what is adsorbed. Each fragment is alone in its cell on a clean face, where a film that grows is crowded and rough. Energies are electronic, with no zero-point energy unless they say so. The slab is Ru32Si32, with its lowest 32 atoms held, in a cell of 0.97 nm² by 25 Å, with a dipole correction. Its k-mesh is 2×2 shifted for structures and 3×3 for energies, which are extrapolated from a Gaussian smearing of 0.2 eV. Each energy had a search for lower electronic states. rev-vdW-DF2's also tested for a magnet, and the other methods have spin only where it found one. Wavenumbers are with the slab held still, so by the reduced mass the stretch of a bond to one of its atoms is too low, by up to about half where that atom is much the lighter. Reactants and products are each at their lowest found, and apart, from runs that aren't among those timed here. Atoms count as bonded within 1.22 times the sum of their covalent radii plus 0.1 Å, and hollows of different stacking aren't told apart.", "search": "The learned potential PET-MAD began 18 scans and 40 guesses with the bonds half made, and refined the lowest, which it also tried at 24 other places. Another learned potential climbed from 32 copies of the lowest tops. DFT tried 4 of the lowest paths, and a lower one may exist. Moves between sites and conformers are taken to be faster than the step. One calculator jumped between all these structures, which is the likely cause of any warning on its trajectory's energy.", "known_errors": ["Against 15 barriers of small molecules on Ru, Rh, Ir and NiAl, derived from measurements (three are those of functionals that match molecular beams, one of them RPBE), the mean absolute error was 0.41 eV (46% of the mean size) in rev-vdW-DF2, 0.50 (55%) in r²SCAN+rVV10, 0.35 (39%) in optB88-vdW and 0.16 (18%) in RPBE. On average rev-vdW-DF2 put the 7 from the gas 0.56 eV (77%) too low, the 5 splittings on the surface 0.29 eV (31%) too low and the 3 recombinations 0.28 eV (22%) too high. In rev-vdW-DF2, 29 differences between them of over 0.2 eV (0.87 on average) were 58% off, and 86% had the right sign. So rev-vdW-DF2 missed our pass mark (0.2 eV and 25%, with differences under 50% off and 85% right in sign). RPBE met it. Trends between faces are barely tested. No measured case had a halogen, a precursor or a large ligand, or was on Mo or a silicide.", "A random 162 steps were searched again on PET-MAD alone, about three times as hard and from another seed. In rev-vdW-DF2 its top was over 0.1 eV lower (about 14% of a typical barrier) in 24, and that much higher in 11. Only 10 of the lower ones were converged saddles that lead to the products, and those were at most 0.5 eV lower.", "As a test of the program alone, VASP made r²SCAN+rVV10 single points on the same structures for 1099 steps of smaller fragments without spin. Its barriers differed from our DFT code's by a mean 0.004 eV (0.6% of their mean size), and by at most 0.03."], "outcome": "The top is a saddle that was converged on DFT's forces, with a negative curvature along its mode. DFT relaxations from its two sides gave the structures before and after it. Those could stop at 0.05 eV/Å, so either may be a shelf and no true minimum.", "top_above_the_reactants_eV": {"rev-vdW-DF2": 0.76, "r²SCAN+rVV10": 0.77, "optB88-vdW": 0.86, "RPBE": 0.75, "range": "0.11 eV, 14% of their mean size (0.10 eV without RPBE)"}, "reaction_energy_eV": {"rev-vdW-DF2": -0.02, "r²SCAN+rVV10": -0.04, "optB88-vdW": 0.06, "RPBE": 0.1, "range": "0.14 eV, of values near zero (0.10 eV without RPBE)", "signs": "differ"}, "rates": {"about": "By transition-state theory, at kT/h over the highest in free energy of the top and the two sides, with no tunnelling, diffusion or count of equivalent paths. Where two fragments meet, a constant is per site, and is to be multiplied by both coverages. The adsorbate's atoms vibrate harmonically on a rigid slab, with imaginary modes and those under 50 cm⁻¹ raised to that, which understates the entropy of what is loosely bound.", "°C": [200, 300, 400], "forward": {"rev-vdW-DF2_zero_point_change_to_the_top_eV": -0.13, "rev-vdW-DF2_prefactor_over_the_top_at_300_°C_per_s": "1.0e+13", "log10_rate_constant_per_s": {"rev-vdW-DF2": [6.2, 7.4, 8.3], "r²SCAN+rVV10": [6.1, 7.4, 8.3], "optB88-vdW": [5.1, 6.5, 7.5], "RPBE": [6.3, 7.5, 8.4], "range": [1.2, 1.0, 0.9], "range_without_RPBE": [1.1, 0.9, 0.8]}}, "backward": {"rev-vdW-DF2_zero_point_change_to_the_top_eV": 0.01, "rev-vdW-DF2_prefactor_over_the_top_at_300_°C_per_s": "6.2e+12", "log10_rate_constant_per_s": {"rev-vdW-DF2": [4.4, 5.9, 6.9], "r²SCAN+rVV10": [4.1, 5.6, 6.7], "optB88-vdW": [4.1, 5.6, 6.7], "RPBE": [5.8, 7.0, 7.9], "range": [1.7, 1.4, 1.2], "range_without_RPBE": [0.3, 0.3, 0.2]}}}, "in_rev-vdW-DF2": {"apart": {"cyclo[C(CH2CH3)CH2CH2CHCH]*": "C to 1 Ru (×3)", "EtCpH*": "C to 1 Ru (×4)", "H*": "H to 1 Ru"}, "along_the_path": {"before": {"eV_against_the_top_on_the_structures_mesh": -0.75, "parting_C13–H15_Å": 1.1, "bonded": "C to 1 Ru (×3)"}, "top": {"eV_against_the_top_on_the_structures_mesh": 0.0, "parting_C13–H15_Å": 1.77, "bonded": "C to 1 Ru (×4); H to 1 Ru and 1 Si"}, "after": {"eV_against_the_top_on_the_structures_mesh": -0.83, "parting_C13–H15_Å": 3.41, "bonded": "C to 1 Ru (×4); H to 1 Ru"}}, "at_the_top": {"bonds_to_the_slab_Å": {"C8–Ru(s)": [2.37], "C9–Ru(s)": [2.27], "C11–Ru(s)": [2.31], "C13–Ru(s)": [2.31], "H15–Ru(s)": [1.68], "H15–Si(s)": [1.85]}, "own_bonds_Å": {"C1–C5": 1.54, "C5–C8": 1.51, "C8–C9": 1.42, "C9–C11": 1.49, "C11–C13": 1.43, "C8–C16": 1.53, "C13–C16": 1.52}, "bader_charge_e": -0.36, "bader_charges_e": {"C1": 0.03, "C5": 0.06, "C8": -0.09, "C9": -0.14, "C11": -0.14, "C13": -0.09, "C16": 0.03}, "work_function_eV": {"clean": 5.14, "with_it": 3.95}, "d_band_centre_of_the_bonded_atoms_when_clean_eV": -1.33, "largest_move_of_a_slab_atom_Å": 0.31, "wavenumbers_cm-1": "315i 45 92 114 132 165 180 219 296 331 343 407 461 508 581 599 743 774 810 855 892 901 932 940 953 1016 1029 1040 1079 1124 1134 1188 1240 1263 1293 1302 1336 1356 1402 1419 1423 1445 1452 1645 2893 2909 2920 2942 2943 3007 3010 3060 3068 3083", "structure_Å": "C1 0.00 0.00 4.55; H2 -0.11 0.96 5.07; H3 1.00 -0.40 4.78; H4 -0.75 -0.69 4.96; C5 -0.20 0.14 3.03; H6 -0.19 -0.87 2.57; H7 -1.20 0.56 2.83; C8 0.87 0.98 2.37; C9 2.17 0.48 2.10; H10 2.50 -0.53 2.36; C11 3.15 1.61 2.10; H12 4.20 1.46 2.37; C13 2.45 2.81 2.41; H14 2.95 3.62 2.94; H15 2.39 4.06 1.16; C16 1.02 2.44 2.79; H17 0.97 2.48 3.90; H18 0.24 3.13 2.44; Ru(s) 1.16 0.55 0.06; Ru(s) 2.92 2.82 0.15; Si(s) 2.03 5.39 -0.07"}}, "run_times": ["a search for a fragment's poses with the learned potential PET-MAD (82 atoms): 508 s on 16 vCPUs (AMD EPYC).", "a search for a step's saddles with the learned potential PET-MAD (82 atoms): 472 s on 16 vCPUs (AMD EPYC).", "rev-vdW-DF2 search for a saddle and its ends in our DFT code, with the learned potential PET-MAD choosing the steps, 2 runs (82 atoms): 779 to 1,551 s each on 16 vCPUs (Intel Xeon).", "rev-vdW-DF2 relaxation of a slab in our DFT code (64 atoms): 22 s on 16 vCPUs (AMD EPYC).", "rev-vdW-DF2 single point on a slab in our DFT code, with a search for lower electronic states, 3 runs (64 to 82 atoms): 13 to 669 s each on 16 vCPUs (AMD EPYC, Intel Xeon).", "r²SCAN+rVV10 single point on a slab in our DFT code, with a search for lower electronic states, 2 runs (64 to 82 atoms): 79 to 277 s each on 16 vCPUs (AMD EPYC, Intel Xeon).", "optB88-vdW single point on a slab in our DFT code, with a search for lower electronic states, 2 runs (64 to 82 atoms): 22 to 60 s each on 16 vCPUs (AMD EPYC, Intel Xeon).", "RPBE single point on a slab in our DFT code, with a search for lower electronic states, 2 runs (64 to 82 atoms): 19 to 28 s each on 16 vCPUs (AMD EPYC).", "searches for saddles and their ends with a learned potential, and not DFT (82 atoms): 7 s on one shared H100.", "rev-vdW-DF2 force constants of an adsorbate by finite differences in our DFT code, 3 runs (82 atoms): 338 to 443 s each on 16 vCPUs (AMD EPYC)."]}